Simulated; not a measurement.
{"formula": "YAu3Al7", "space_group": "R-3c", "property": "optical response and colour of a metal", "method": {"name": "r²SCAN", "program": "dft", "known_error": "In our tests on 21 metals, its reflectance near 633 nm missed the measured one by 4 percentage points in the median, but by 19 to 28 in copper, TiN and AuAl₂, and in an earlier test by 38 in VN."}, "notes": ["The spectrum is that of independent particles, without local fields or spin–orbit coupling. The free electrons' damping isn't calculated, but taken as 0.1 eV. The transitions between bands are smeared by 0.1 eV, and their lifetimes, which would smooth peaks and dips, are left out.", "A reflectance is a flat surface's at normal incidence, and the colour is that of its mirror reflection in daylight. They and ε are means over polarisations. The film is free-standing and has that mean ε, and the sunlight is AM1.5G. The sphere is far smaller than the wavelength, and a value for a range is a mean over photon energy.", "r²SCAN puts the filled d bands of Au too high, so any transitions from them begin too low, in a true metal by some tenths of an eV.", "The lowest plasmon is taken as the first energy at which ε₁ rises through zero with an ε₂ under 2, or under 5 if that zero is sharp. The strongest peak of energy loss can lie far higher. Over 8 eV ε₁ often grazes zero, so the plasmon can be many eV wide, and another zero could have counted. Its energy hasn't been tested against measurement."], "values": {"unscreened_plasma_energy_of_free_electrons_eV": 3.6, "least_unscreened_plasma_energy_over_polarisations_eV": 2.37, "polarisation_of_plasmon_and_onset": "across c", "lowest_plasmon_eV": 15.29, "interband_onset_eV": null, "reflectance_percent": {"450 nm": 58, "550 nm": 58, "633 nm": 59, "650 nm": 58}, "permittivity_at_633_nm": {"ε1": 7.7, "ε2": 33}, "interband_ε2": {"0.5 eV": 20, "0.75 eV": 18, "1 eV": 26, "1.25 eV": 30, "1.5 eV": 28, "2 eV": 32, "3 eV": 21, "5 eV": 7.1}, "colour_CIELAB": {"L*": 81, "a*": 0, "b*": 0, "C*": 0}, "sunlight_absorbed_by_an_opaque_piece_percent": 43, "daylight_through_a_10_nm_film_percent": 14, "width_of_hyperbolic_range_eV": 0.0, "absorption_of_a_small_sphere_in_water_um2_per_um3": {"400 to 700 nm": 9.8, "700 to 1350 nm": 3.4}, "mean_interband_ε2_from_800_to_2500_nm": 25}, "structure": {"cell": {"a": 8.054, "c": 20.966}, "sites": [["Y", "6b", 0, 0, 0], ["Au", "18e", 0.3251, 0, 0.25], ["Al", "6a", 0, 0, 0.25], ["Al", "36f", 0.0099, 0.2049, 0.1372]], "relaxed_in": "r²SCAN", "starting_structure": "a calculated one from the Alexandria database"}, "ground_state": {"method": "r²SCAN", "program": "dft", "energy_above_hull_meV_per_atom": 0, "magnetic_order": "none"}, "notes_on_the_results": {"notes": ["The free electrons' plasma energy is 3.60 eV (4.1 across c and 2.4 along c). The plasmon is given for light polarised across c, where the crystal conducts best. That polarisation's ε₁ first rises through zero at 0.72 eV, but with an ε₂ of 25 that is too damped to count as a plasmon. The lowest zero that is sharp, or has little loss, is the plasmon at 15.29 eV.", "Up to 8 eV, the mean ε₂ of the transitions between bands has a local peak of 33 at 1.9 eV. For light polarised across c, the ε₂ of the transitions between bands is already over 1 at 0.3 eV, the lowest energy that is looked at, so no onset is given. A clear window, in which it stays under 1 just above the plasmon, is looked for only where the plasmon lies under 5 eV.", "The absorption of a small sphere of it in water has no strong, clear peak between 0.5 and 5 eV, but rises to 62 μm² per μm³ by 5 eV. The sphere's plasmon needs ε₁ near −3.5 and a small ε₂.", "From 2.21 eV to 2.96 eV, ε₁ is negative for one polarisation and positive for another, and that is the widest of several such stretches. But to count as hyperbolic it has to be larger in size than ε₂ in both, and no such range is 0.05 eV wide. Within that stretch it comes nearest at 2.72 eV, where ε is −4.1 + 23i across c and 3.7 + 25i along c."]}, "run_times": {"this_property": ["r²SCAN single point with independent-particle optics (22 atoms, 196 k-points, 215 bands, k·p interpolation between the k-points): 71 s on 16 vCPUs (AMD EPYC)."]}}